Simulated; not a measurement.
{"title": "On ScF₃(100) at its fivefold site, one Sc atom takes 1 CO", "sort": "ligand addition", "process": "A model of a step in thermal atomic layer etching. Materials and reagents are varied systematically, so this pair needn't be a known or workable etch.", "surface": "ScF₃(100) at its fivefold site. The reacting atom is one of the top Sc atoms, chosen for its low coordination. It starts with 5 F as neighbours, of which no F is terminal.", "notation": "Each energy is that of its equation's right side less the left, so it's negative where energy is released. What isn't in square brackets is a gas.", "series": [{"series": "On fluorides and fluorinated surfaces, a metal atom takes 1 CO", "what_changes": "the surface", "here": "ScF₃(100) at its fivefold site"}, {"series": "On ScF₃(100) at its fivefold site, one Sc atom takes 1 of a neutral base", "what_changes": "the ligand", "here": "CO"}, {"series": "On ScF₃(100) at its fivefold site, one Sc atom takes one CO after another", "what_changes": "their number", "here": 1}], "method": {"slab": "The slab was cut from the crystal, at r²SCAN+rVV10's lattice, as a stoichiometric and nonpolar one whose ending the learned potential PET-MAD chose. Both its sides were relaxed in r²SCAN+rVV10 before its lowest atoms were held. For this record DFT relaxed all but the 35 held atoms of the slab's 120 (Sc₃₀F₉₀), in a periodic cell of 12.72 by 12.72 Å at 90° (1.62 nm²) that is 32.5 Å high.", "dft": "Plane-wave PAW DFT in our DFT code, with a cutoff of 570 eV (around which the plane waves fade out), the Γ point alone, Gaussian smearing of 0.02 eV and a dipole correction. Each gas is one molecule in a box, at the same cutoff. Structures were converged on r²SCAN+rVV10's own forces, to 0.03 eV/Å unless a doubt says otherwise, by our optimiser, in which a learned potential only chooses the next point. Each energy is then a single point with a search for lower electronic states, magnetic ones included. The values in HSE06-D3(BJ), rev-vdW-DF2, RPBE and ωB97M-V are such single points on r²SCAN+rVV10's structures, and not those methods' own minima or saddles. RPBE has no dispersion term, so can put a state that dispersion binds, as it does a large adsorbed molecule, far too high.", "search": "Each changed surface was searched with the potential PET-MAD-S 1.6, learned from r²SCAN without spin, with D3(BJ) added, in 144 to 528 relaxations from random starts, short hot dynamics, ligands placed anew and hops of anions. Only forms in which every ligand is whole and bonded to the reacting atom, and no other metal atom has moved by over 1.6 Å, were counted. Those counts include a deeper search, from new starts and with more moves of anions, for the surface without its Sc atom and 3 F. The vacancy was also searched without the limit on moves. More starts were then made from these states' forms and their relatives' (with other ligands, or more or fewer, on this slab or a like one), and most were first relaxed and ranked with a second learned potential. Such a start led DFT to the given form of [the surface without its Sc atom and 3 F] and [the surface without its Sc atom and 3 F, with its other metal atoms free to change sites]. This record's counts and times leave out that ranking, and the starts that weren't kept. Molecules' shapes and spins were searched with the learned potential OrbMol-v2. DFT relaxed the lowest one or few of each, and its own lowest is given. A lower form may exist.", "crystal": "The bulk crystal is ScF₃ in the space group Pm-3m, relaxed in r²SCAN+rVV10, with a 5×5×5 mesh of k-points."}, "known_errors": ["This sort of step hasn't been checked against measurements on surfaces.", "A search with twice the effort and another seed led DFT to a form of one of the changed surfaces over 0.1 eV lower in 11 of 46 repeated cases (by up to 1.33 eV). Those repeats were made without any deeper search. On halides, slabs with 1.5 to 2.1 times the atoms changed 12 cases' energies by 0.076 eV on average (2.1% of their mean size), and by at most 0.22. VASP, on the same structures and where it found the same total moments, changed 26 cases' energies by 0.035 eV on average (1.3% of their mean size), and by at most 0.18. A finer k-mesh changed 24 cases' energies by 0.007 eV on average (0.2% of their mean size), and by at most 0.08.", "With two or more ligands on the atom, one search alone can miss a far lower form. ", "Molecules and crystals passed our check of the changes between like cases, against measured or tabulated enthalpies, which include the vibrations that these energies lack. r²SCAN+rVV10's mean errors, with their shares of the enthalpies' mean size, were 0.17 eV (5%) for 19 sublimations of halides, 0.10 eV (9%) for 13 gaseous dimers and adducts, 0.31 eV (33%) for 9 gas reactions that each exchange two to four F for Cl (half of it from InF₃ alone) and 0.33 eV (35%) for 4 reactions that form gaseous acetylacetonates. In the first two groups its values mostly lie above the enthalpies. On r²SCAN+rVV10's structures the four shares were 4, 8, 50 and 52% in HSE06-D3(BJ); 11, 10, 39 and 46% in rev-vdW-DF2; 43, 42, 41 and 53% in RPBE; 4, 5, 35 and 24% in ωB97M-V.", "Energies are electronic ones, extrapolated to no smearing, with no zero-point, thermal or entropy terms and no spin–orbit coupling. They hold for this slab and coverage, and the slab's size wasn't varied for this case.", "These are differences between minima. No barrier was calculated, nor any decomposition of the ligands, and each gas is the one written molecule, though some would condense or form larger ones."], "doubts": ["Some of these results are doubtful; see the notes after them."], "values": [{"quantity": "energy to take up the last ligand", "definition": "[the starting surface] + CO → [the surface with 1 CO on its Sc atom]", "eV": {"r²SCAN+rVV10": -0.69, "HSE06-D3(BJ)": -0.64, "rev-vdW-DF2": -0.61, "RPBE": -0.3, "ωB97M-V": -0.66}, "agreement": "The 4 methods with dispersion agree on the sign, and span 0.08 eV, or 12% of r²SCAN+rVV10's value. RPBE, without dispersion, has the same sign as r²SCAN+rVV10."}, {"quantity": "energy for the atom to leave with its ligands", "definition": "[the surface with 1 CO on its Sc atom] → [the surface without its Sc atom and 3 F] + ScF₃(CO)", "eV": {"r²SCAN+rVV10": 5.11, "HSE06-D3(BJ)": 5.58, "rev-vdW-DF2": 4.8, "RPBE": 4.43, "ωB97M-V": 5.19}, "agreement": "The 4 methods with dispersion agree on the sign, and span 0.78 eV, or 15% of r²SCAN+rVV10's value. RPBE, without dispersion, has the same sign as r²SCAN+rVV10."}, {"quantity": "energy for the atom to leave as its plain halide", "definition": "[the starting surface] → [the surface without its Sc atom and 3 F] + ScF₃", "eV": {"r²SCAN+rVV10": 5.04, "HSE06-D3(BJ)": 5.53, "rev-vdW-DF2": 4.78, "RPBE": 4.57, "ωB97M-V": 5.09}, "agreement": "The 4 methods with dispersion agree on the sign, and span 0.75 eV, or 15% of r²SCAN+rVV10's value. RPBE, without dispersion, has the same sign as r²SCAN+rVV10."}, {"quantity": "energy of the whole removal from this site", "definition": "[the starting surface] + CO → [the surface without its Sc atom and 3 F] + ScF₃(CO)", "eV": {"r²SCAN+rVV10": 4.42, "HSE06-D3(BJ)": 4.94, "rev-vdW-DF2": 4.19, "RPBE": 4.12, "ωB97M-V": 4.53}, "agreement": "The 4 methods with dispersion agree on the sign, and span 0.75 eV, or 17% of r²SCAN+rVV10's value. RPBE, without dispersion, has the same sign as r²SCAN+rVV10."}, {"quantity": "energy of the vacancy's healing", "definition": "[the surface without its Sc atom and 3 F] → [the surface without its Sc atom and 3 F, with its other metal atoms free to change sites]", "eV": {"r²SCAN+rVV10": -0.47, "HSE06-D3(BJ)": -0.46, "rev-vdW-DF2": -0.44, "ωB97M-V": -0.5}}, {"quantity": "energy of the whole removal from the bulk crystal", "definition": "[one Sc atom's share of the bulk crystal] + CO → ScF₃(CO)", "eV": {"r²SCAN+rVV10": 3.14, "HSE06-D3(BJ)": 3.11, "rev-vdW-DF2": 2.68, "RPBE": 2.03, "ωB97M-V": 3.22}, "agreement": "The 4 methods with dispersion agree on the sign, and span 0.54 eV, or 17% of r²SCAN+rVV10's value. RPBE, without dispersion, has the same sign as r²SCAN+rVV10."}], "notes": ["The energies of leaving and removal are to the vacancy at the atom's own site. Adding the energy of healing gives them once its neighbours have moved. The healed form includes a wider rearrangement of the slab."], "states": {"about": "All of these are r²SCAN+rVV10's, unless a key names another method. An atom's number is its place in the cell, and a bonded neighbour is any atom within about 1.3 times the sum of the covalent radii. A slab's gap and edges are those of the whole thin slab at its k-points, surface states and underside included, so they aren't the material's own. Where a molecule has no bound empty level, its LUMO is a state of its box. The dipole is the whole cell's, and is positive where its positive end is on top. Numbers differ from state to state. Positions are those of the reacting atom, its ligands and their bonded neighbours, or of the atoms around a vacancy, with the vacuum along +z.", "each": [{"state": "the starting surface", "formula": "Sc₃₀F₉₀", "bonded_neighbours_Å": {"Sc23": "F70 1.92, F97 1.98, F98 1.99, F99 1.99, F92 1.99"}, "bonds_that_tie_it_to_the_surface_Å": {"Sc23": [1.92, 1.98, 1.99, 1.99, 1.99]}, "bader_charges_e": {"Sc23": 2.27}, "gap_eV": {"r²SCAN+rVV10": 5.96, "HSE06-D3(BJ)": 7.66}, "band_edges_from_the_vacuum_eV": {"r²SCAN+rVV10": {"highest_filled": -10.08, "lowest_empty": -4.12}, "HSE06-D3(BJ)": {"highest_filled": -11.18, "lowest_empty": -3.52}}, "dipole_e_Å": 0.01, "positions_Å": "Sc23 8.91 1.27 15.91; F70 8.82 1.41 13.99; F92 10.78 0.63 16.08; F97 9.55 3.12 16.28; F98 7.06 1.87 16.30; F99 8.31 -0.61 16.11"}, {"state": "the surface with 1 CO on its Sc atom", "formula": "Sc₃₀COF₉₀", "other_starts_relaxed_by_dft_lie_higher_by_eV": [0.09, 0.13, 0.26], "bonded_neighbours_Å": {"Sc23": "F70 1.95, F97 2.00, F98 2.00, F99 2.00, F92 2.00, C121 2.53"}, "bonds_that_tie_it_to_the_surface_Å": {"Sc23": [1.95, 2.0, 2.0, 2.0, 2.0]}, "ligands'_bonds_to_metal_atoms_Å": ["CO: C121–Sc23 2.53"], "rise_from_its_starting_place_Å": 0.0, "bader_charges_e": {"Sc23": 2.26, "C121": 1.18, "sum over the ligands": 0.05}, "gap_eV": {"r²SCAN+rVV10": 5.96, "HSE06-D3(BJ)": 7.66}, "band_edges_from_the_vacuum_eV": {"r²SCAN+rVV10": {"highest_filled": -9.81, "lowest_empty": -3.85}, "HSE06-D3(BJ)": {"highest_filled": -10.9, "lowest_empty": -3.24}}, "dipole_e_Å": 0.25, "positions_Å": "Sc23 8.91 1.24 15.91; F70 8.78 1.49 13.98; F92 10.81 0.60 15.84; F97 9.56 3.10 16.26; F98 7.05 1.84 16.28; F99 8.29 -0.66 15.85; C121 9.17 0.75 18.38; O122 9.29 0.50 19.46"}, {"state": "CO", "formula": "CO", "bader_charges_e": {"C1": 1.21}}, {"state": "the surface without its Sc atom and 3 F", "formula": "Sc₂₉F₈₇", "other_starts_relaxed_by_dft_lie_higher_by_eV": [0.4, 0.5, 0.62, 0.79], "bonded_neighbours_Å": {"Sc13": "F39 1.91, F69 2.00, F68 2.00, F70 2.00, F61 2.01", "Sc25": "F100 1.99, F109 2.03, F77 2.04, F90 2.04, F99 2.08, F101 2.21", "Sc23": "F97 2.00, F108 2.01, F95 2.02, F71 2.03, F92 2.11, F96 2.16", "Sc24": "F74 1.98, F98 2.00, F94 2.00, F108 2.13, F97 2.13, F99 2.14", "Sc28": "F86 2.00, F105 2.01, F106 2.03, F89 2.04, F109 2.11, F100 2.14", "F95": "Sc23 2.02, Sc22 2.11", "F90": "Sc25 2.04, Sc29 2.09"}, "gap_eV": {"r²SCAN+rVV10": 5.6, "HSE06-D3(BJ)": 7.32}, "dipole_e_Å": 0.18, "positions_Å": "Sc13 8.92 1.25 11.89; Sc23 7.74 -3.77 15.88; Sc24 6.18 -6.68 15.83; Sc25 3.96 2.60 15.89; Sc28 1.01 4.07 15.81; F90 2.55 1.25 15.30; F95 9.05 -5.18 15.27"}, {"state": "ScF₃(CO)", "formula": "ScCOF₃", "bonded_neighbours_Å": {"Sc1": "F2 1.85, F3 1.85, F4 1.85, C5 2.48"}, "bader_charges_e": {"Sc1": 2.13, "F2": -0.73, "F3": -0.73, "F4": -0.73, "C5": 1.19}, "homo_lumo_gap_eV": {"r²SCAN+rVV10": 5.5, "HSE06-D3(BJ)": 7.16}, "positions_Å": "Sc1 7.99 8.39 9.00; F2 6.40 7.83 9.77; F3 9.60 7.76 9.67; F4 7.99 9.91 7.93; C5 7.90 6.80 7.10; O6 7.86 6.08 6.24"}, {"state": "ScF₃", "formula": "ScF₃", "bonded_neighbours_Å": {"Sc1": "F3 1.84, F4 1.84, F2 1.84"}, "bader_charges_e": {"Sc1": 2.16, "F4": -0.72}}, {"state": "the surface without its Sc atom and 3 F, with its other metal atoms free to change sites", "formula": "Sc₂₉F₈₇", "other_starts_relaxed_by_dft_lie_higher_by_eV": [0.77, 0.79, 0.99, 1.0, 1.0, 1.1, 1.26], "bonded_neighbours_Å": {"Sc29": "F69 1.92, F96 1.96, F97 2.02, F91 2.02, F95 2.12", "F95": "Sc22 2.11, Sc29 2.12", "F69": "Sc29 1.92, Sc13 2.10", "F97": "Sc29 2.02, Sc23 2.17", "F96": "Sc29 1.96, Sc25 2.12", "F91": "Sc29 2.02, Sc26 2.12", "Sc26": "F81 1.95, F103 2.03, F104 2.04, F98 2.08, F109 2.09, F91 2.12", "Sc21": "F63 1.96, F105 2.04, F93 2.07, F107 2.10, F108 2.10, F92 2.10"}, "gap_eV": {"r²SCAN+rVV10": 5.53, "HSE06-D3(BJ)": 7.13}, "dipole_e_Å": 1.14}]}, "notes_on_the_results": {"doubts": ["In the surface without its Sc atom and 3 F, 3 atoms that lay over 6 Å from the site have moved by over 0.9 Å, so its energy includes a wider rearrangement, and may depend on the cell.", "Against the bulk crystal the vacancy costs 1.28 eV in r²SCAN+rVV10 but 1.83 in HSE06-D3(BJ), so its form may be peculiar to the former."]}, "run_times": ["r²SCAN+rVV10 relaxation in our DFT code, with the learned potential PET-MAD choosing the steps, 19 runs (116 to 122 atoms): 44 to 320 s each on 16 vCPUs (AMD EPYC, AMD EPYC 9755, Intel Xeon).", "r²SCAN+rVV10 single point in our DFT code, with a search for lower electronic states, 19 runs (116 to 122 atoms): 87 to 331 s each on 16 vCPUs (AMD EPYC, AMD EPYC 9755, Intel Xeon).", "search for low forms with the learned potential PET-MAD and D3(BJ), 3 runs (116 to 122 atoms): 1,276 to 2,608 s each on 16 vCPUs (AMD EPYC, Intel Xeon).", "search for low forms with the learned potential PET-MAD and D3(BJ), 3 runs (116 to 120 atoms): 1,536 to 3,007 s each on 32 vCPUs (AMD EPYC).", "rev-vdW-DF2 single point in our DFT code, with a search for lower electronic states, 4 runs (116 to 122 atoms): 55 to 162 s each on 16 vCPUs (AMD EPYC, AMD EPYC 9755, Intel Xeon).", "RPBE single point in our DFT code, with a search for lower electronic states, 4 runs (116 to 122 atoms): 38 to 96 s each on 16 vCPUs (AMD EPYC, AMD EPYC 9755, Intel Xeon).", "HSE06-D3(BJ) single point in our DFT code, with a search for lower electronic states, 3 runs (116 to 120 atoms): 18 to 24 s each on one H100.", "ωB97M-V single point in our DFT code, with a search for lower electronic states (120 atoms): 54 s on one H200.", "HSE06-D3(BJ) single point in our DFT code, with a search for lower electronic states (122 atoms): 814 s on 16 vCPUs (Intel Xeon).", "ωB97M-V single point in our DFT code, with a search for lower electronic states (122 atoms): 3,316 s on 16 vCPUs (AMD EPYC).", "search for a molecule's low forms with the learned potential OrbMol-v2, 3 runs (3 to 6 atoms): 7 to 13 s each on 8 vCPUs (AMD EPYC, Intel Xeon).", "r²SCAN+rVV10 relaxation of a molecule in our DFT code, with the learned potential OrbMol-v2 choosing the steps, 3 runs (2 to 6 atoms): 11 to 34 s each on 16 vCPUs (AMD EPYC, Intel Xeon).", "r²SCAN+rVV10 single point of a molecule in our DFT code, with a search for lower electronic states, 3 runs (2 to 6 atoms): 36 to 114 s each on 8 vCPUs (AMD EPYC, Intel Xeon).", "rev-vdW-DF2 single point of a molecule in our DFT code, with a search for lower electronic states, 3 runs (2 to 6 atoms): 18 to 61 s each on 8 vCPUs (AMD EPYC, Intel Xeon).", "RPBE single point of a molecule in our DFT code, with a search for lower electronic states, 3 runs (2 to 6 atoms): 9 to 36 s each on 8 vCPUs (AMD EPYC, Intel Xeon).", "HSE06-D3(BJ) single point of a molecule in our DFT code, with a search for lower electronic states, 2 runs (2 to 4 atoms): 18 to 24 s each on 8 vCPUs (AMD EPYC).", "ωB97M-V single point of a molecule in our DFT code, with a search for lower electronic states, 2 runs (2 to 4 atoms): 60 to 92 s each on 8 vCPUs (AMD EPYC).", "ωB97M-V single point in our DFT code, with a search for lower electronic states, 2 runs (116 atoms): 52 to 58 s each on one H100.", "HSE06-D3(BJ) single point of a molecule in our DFT code, with a search for lower electronic states (6 atoms): 47 s on 16 vCPUs (Intel Xeon).", "ωB97M-V single point of a molecule in our DFT code, with a search for lower electronic states (6 atoms): 78 s on 16 vCPUs (AMD EPYC).", "r²SCAN+rVV10 single point of the bulk crystal in our DFT code, with a search for lower electronic states (4 atoms): 5 s on 16 vCPUs (AMD EPYC).", "rev-vdW-DF2 single point of the bulk crystal in our DFT code, with a search for lower electronic states (4 atoms): 4 s on 16 vCPUs (AMD EPYC).", "RPBE single point of the bulk crystal in our DFT code, with a search for lower electronic states (4 atoms): 5 s on 16 vCPUs (AMD EPYC).", "HSE06-D3(BJ) single point of the bulk crystal in our DFT code, with a search for lower electronic states (4 atoms): 13 s on one H200.", "ωB97M-V single point of the bulk crystal in our DFT code, with a search for lower electronic states (4 atoms): 16 s on one H200."]}